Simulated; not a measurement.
{"material": "CaMgPd", "space_group": "Pnma (62)", "method": "Plane-wave PAW DFT in our DFT code, on a perfect, fully ordered crystal, which may really be disordered, or stable only at another pressure or temperature. The main method, r²SCAN, relaxed it at 0 K within its space group, and searched its primitive cell for a lower electronic or magnetic state. Its Fermi surface is in r²SCAN, PBEsol, LAK (the meta-GGA of Lebeda, Aschebrock and Kümmel), HSE06 and r²SCAN with spin–orbit coupling, all from that structure and any moments, with no further search. Spin–orbit coupling is left out unless it's named. The interpolated bands were cut into sheets at a row of energies, for a thermal mean at 295 K, and Chambers's formula was summed over the electrons' semiclassical orbits on them, without magnetic breakdown. Except in any section on phonons, the scattering isn't calculated. Every state is assumed to have either the same mean free path λ or the same relaxation time, whose size then cancels from the weak-field Hall coefficient. In r²SCAN, PBEsol, LAK, HSE06 and r²SCAN with spin–orbit coupling the sheets are the program's coarser ones, since the run with the usual ones failed. The Hall tensors for assumed scattering in r²SCAN, PBEsol, LAK, HSE06 and r²SCAN with spin–orbit coupling, at 295 K, and any bands' parts of them, come instead from further runs, in which our own code summed the weak-field limit of Chambers's formula over the sheets' triangles, with no orbits. Those sheets were cut at the usual accuracy, though in PBEsol, LAK and HSE06 without the program's optional refinement.", "definitions": "The Hall tensor R is that of E = (R B) × J, and is negative for electrons. Its mean is a third of its trace. The Hall density is 1/|eR|, from that mean, and counts the carriers only for a single round pocket. ρλ is the resistivity times an equal path, and its mean is that of the mean conductivity. The Hall mobility is the size of the mean R over the mean resistivity, so in an anisotropic metal it mixes directions. It's left out where the anisotropy is extreme, or puts it above the mobility for every choice of axes. The ballistic conductance is per area of the named plane. x lies along a, y in the plane of a and b, and z at right angles to both.", "tests": "Our tests, as shares of a Hall tensor's largest component (or of 0.5e-10 m³/C, if that is more), for assumed scattering: in the main method, finer meshes and sheets moved about 4,000 metals' tensors at 0 K by a median 0.3%, about one in 100 by over 10%, and the worst by 56%. Our own sum over the triangles stands in for the orbits where the usual sheets failed, where ρλ differs over tenfold between directions, or where the tensors at 0 and 295 K lie very far apart. In PBEsol, VASP with BoltzTraP2 repeated 131 cells of up to 8 atoms within a median 2.5% for equal paths and 5% for equal times, though a tenth were over about 20% off, and the worst 73%. The finer settings moved the mean transverse magnetoresistance at 100 T nm by a median 0.3% of itself and up to 20%, where it's over 0.001%. HSE06's k-mesh is twice as coarse as the others', and neither it nor the phonons' meshes were tested.", "lab_check": "Our Hall coefficients missed their lab check, which was fixed beforehand for equal paths. In 15 nonmagnetic compounds at room temperature, two of them silicides and none an aluminide, the main method's differed from the measured ones by a median 59%, with one sign wrong, and 5 of 14 elements' signs were wrong too. For equal times the compounds' differed by 57%, with no sign wrong. With the phonons' own scattering they differed by 39%, with no sign wrong, in the 14 that gave a value. Most of the measurements are of films or were read off figures, and three doubtful ones were left out. Other studies of three of our worst misses, which we looked for only afterwards, differ from those used by up to tenfold and lie nearer to ours, so these figures may overstate our errors up to twofold.", "series": ["Crystals in Pnma with 4 Ca, 4 Pd and 4 X in the primitive cell: Hall coefficients", "Crystals in Pnma with 4 Ca, 4 Mg and 4 X in the primitive cell: Hall coefficients"], "doubts": ["Some of these results are doubtful; see the notes after them."], "with_the_phonons'_scattering": "Its phonons weren't calculated, so its stability is unchecked too.", "Hall_coefficient_at_295_K_for_assumed_scattering_1e-10_m3_C": {"r²SCAN": {"equal_mean_free_paths": {"field along a": -1.82, "field along b": -0.055, "field along c": -0.917, "mean": -0.932}, "equal_relaxation_times": {"field along a": -1.94, "field along b": 0.373, "field along c": -0.855, "mean": -0.806}}, "PBEsol": {"equal_mean_free_paths": {"field along a": -2.1, "field along b": -0.053, "field along c": -0.953, "mean": -1.03}, "equal_relaxation_times": {"field along a": -2.26, "field along b": 0.407, "field along c": -0.979, "mean": -0.944}}, "LAK": {"equal_mean_free_paths": {"field along a": -1.86, "field along b": -0.367, "field along c": -0.711, "mean": -0.978}, "equal_relaxation_times": {"field along a": -1.96, "field along b": 0.188, "field along c": -0.822, "mean": -0.865}}, "HSE06": {"equal_mean_free_paths": {"field along a": -1.48, "field along b": -0.473, "field along c": -0.644, "mean": -0.867}, "equal_relaxation_times": {"field along a": -1.91, "field along b": -0.057, "field along c": -0.826, "mean": -0.931}}, "r²SCAN with spin–orbit coupling": {"equal_mean_free_paths": {"field along a": -1.8, "field along b": 0.151, "field along c": -0.782, "mean": -0.811}, "equal_relaxation_times": {"field along a": -1.95, "field along b": 0.532, "field along c": -0.75, "mean": -0.721}}}, "its_mean_for_equal_paths": {"sign": "All 5 methods with a value have it negative, though they share that assumption.", "range_across_methods_1e-10_m3_C": 0.219, "as_percent_of_their_mean_size": 24.0}, "from_that_mean": {"r²SCAN": {"sign": "as of electrons", "Hall_density_1e22_per_cm3": 6.69, "Hall_density_per_atom": 1.5, "Hall_mobility_for_each_nm_of_path_cm2_V_s": 0.57}, "PBEsol": {"sign": "as of electrons", "Hall_density_1e22_per_cm3": 6.03, "Hall_density_per_atom": 1.35, "Hall_mobility_for_each_nm_of_path_cm2_V_s": 0.627}, "LAK": {"sign": "as of electrons", "Hall_density_1e22_per_cm3": 6.38, "Hall_density_per_atom": 1.43, "Hall_mobility_for_each_nm_of_path_cm2_V_s": 0.61}, "HSE06": {"sign": "as of electrons", "Hall_density_1e22_per_cm3": 7.2, "Hall_density_per_atom": 1.61, "Hall_mobility_for_each_nm_of_path_cm2_V_s": 0.552}, "r²SCAN with spin–orbit coupling": {"sign": "as of electrons", "Hall_density_1e22_per_cm3": 7.69, "Hall_density_per_atom": 1.72, "Hall_mobility_for_each_nm_of_path_cm2_V_s": 0.489}}, "by_band_in_r²SCAN_for_equal_paths": {"about": "The bands near the Fermi level, upwards in energy, but for those with next to no part. Two that a screw axis sticks together on a face of the zone count as one.", "bands": [{"percent_of_the_conductivity": 45.9, "part_of_the_mean_Hall_coefficient_1e-10_m3_C": 3.36}, {"percent_of_the_conductivity": 51.5, "part_of_the_mean_Hall_coefficient_1e-10_m3_C": -3.47}, {"percent_of_the_conductivity": 2.6, "part_of_the_mean_Hall_coefficient_1e-10_m3_C": -0.819}]}, "magnetoresistance": {"about": "The rise of the resistivity in a field, in % and to no finer than 0.001, for equal paths. It depends only on the field times the path. A mean is over fields and currents along x, y and z. These values have no lab check.", "transverse_mean": {"r²SCAN": {"100 T nm": 3.3, "1000 T nm": 60.0}, "PBEsol": {"100 T nm": 3.2, "1000 T nm": 59.0}, "LAK": {"100 T nm": 3.4, "1000 T nm": 62.0}, "HSE06": {"100 T nm": 3.6, "1000 T nm": 64.0}, "r²SCAN with spin–orbit coupling": {"100 T nm": 4.6, "1000 T nm": 84.0}}, "longitudinal_mean": {"r²SCAN": {"100 T nm": 1.7, "1000 T nm": 24.0}, "PBEsol": {"100 T nm": 1.6, "1000 T nm": 24.0}, "LAK": {"100 T nm": 1.8, "1000 T nm": 26.0}, "HSE06": {"100 T nm": 1.9, "1000 T nm": 27.0}, "r²SCAN with spin–orbit coupling": {"100 T nm": 1.5, "1000 T nm": 18.0}}, "in_r²SCAN_at_100_T_nm": {"field along x": {"current along x": 1.8, "current along y": 3.1, "current along z": 4.3}, "field along y": {"current along x": 2.3, "current along y": 1.3, "current along z": 4.0}, "field along z": {"current along x": 2.7, "current along y": 3.4, "current along z": 1.9}}}, "Fermi_surface": {"r²SCAN": {"rho_lambda_1e-16_ohm_m2": {"along a": 16.6, "along b": 14.5, "along c": 18.4, "mean": 16.3}, "mean_speed_1e5_m_s": 6.95, "ballistic_conductance_1e15_S_m2": {"(001)": 0.416, "(100)": 0.436, "(010)": 0.457, "(110)": 0.49, "(101)": 0.426, "(011)": 0.469, "(111)": 0.488}}, "PBEsol": {"rho_lambda_1e-16_ohm_m2": {"along a": 16.8, "along b": 14.5, "along c": 18.7, "mean": 16.5}, "mean_speed_1e5_m_s": 6.59, "ballistic_conductance_1e15_S_m2": {"(001)": 0.41, "(100)": 0.433, "(010)": 0.456, "(110)": 0.487, "(101)": 0.422, "(011)": 0.466, "(111)": 0.484}}, "LAK": {"rho_lambda_1e-16_ohm_m2": {"along a": 16.1, "along b": 14.2, "along c": 18.3, "mean": 16.0}, "mean_speed_1e5_m_s": 7.04, "ballistic_conductance_1e15_S_m2": {"(001)": 0.421, "(100)": 0.448, "(010)": 0.467, "(110)": 0.502, "(101)": 0.435, "(011)": 0.477, "(111)": 0.497}}, "HSE06": {"rho_lambda_1e-16_ohm_m2": {"along a": 15.7, "along b": 14.0, "along c": 17.9, "mean": 15.7}, "mean_speed_1e5_m_s": 8.01, "ballistic_conductance_1e15_S_m2": {"(001)": 0.429, "(100)": 0.461, "(010)": 0.476, "(110)": 0.511, "(101)": 0.448, "(011)": 0.485, "(111)": 0.507}}, "r²SCAN with spin–orbit coupling": {"rho_lambda_1e-16_ohm_m2": {"along a": 16.8, "along b": 14.7, "along c": 18.7, "mean": 16.6}, "mean_speed_1e5_m_s": 6.86, "ballistic_conductance_1e15_S_m2": {"(001)": 0.409, "(100)": 0.429, "(010)": 0.449, "(110)": 0.482, "(101)": 0.422, "(011)": 0.461, "(111)": 0.481}}}, "at_0_K": {"Hall_coefficient_1e-10_m3_C": {"r²SCAN": {"equal_mean_free_paths": {"field along a": -2.24, "field along b": 0.554, "field along c": -0.872, "mean": -0.853}, "equal_relaxation_times": {"field along a": -2.06, "field along b": 0.446, "field along c": -0.913, "mean": -0.843}}}, "largest_change_of_a_component_with_finer_meshes_and_sheets_in_r²SCAN": {"equal_mean_free_paths": {"1e-10_m3_C": 0.005, "percent_of_the_largest_component": 0.2}, "equal_relaxation_times": {"1e-10_m3_C": 0.003, "percent_of_the_largest_component": 0.1}}}, "copper_calculated_likewise": {"Hall_coefficient_at_295_K_1e-10_m3_C": {"with_the_phonons'_scattering": {"r²SCAN": -0.399, "PBEsol": -0.389, "RPBE": -0.477}, "equal_mean_free_paths": {"r²SCAN": -0.357, "PBEsol": -0.358, "LAK": -0.35, "HSE06": -0.375}, "equal_relaxation_times": {"r²SCAN": -0.452, "PBEsol": -0.453, "LAK": -0.444, "HSE06": -0.472}}, "transverse_magnetoresistance_at_100_T_nm_percent": {"r²SCAN": 0.027, "PBEsol": 0.027, "LAK": 0.027, "HSE06": 0.028}}, "structure_in_r²SCAN": {"conventional_cell": {"lengths_A": [7.342, 4.3002, 8.4912], "angles_deg": [90.0, 90.0, 90.0]}, "primitive_vectors_A": [[7.342, 0.0, 0.0], [0.0, 4.3002, 0.0], [0.0, 0.0, 8.4912]], "fractional_sites": [["Ca", 0.0305, 0.25, 0.1756], ["Ca", 0.4695, 0.75, 0.6756], ["Ca", 0.9695, 0.75, 0.8244], ["Ca", 0.5305, 0.25, 0.3244], ["Mg", 0.1389, 0.25, 0.5613], ["Mg", 0.3611, 0.75, 0.0613], ["Mg", 0.8611, 0.75, 0.4387], ["Mg", 0.6389, 0.25, 0.9387], ["Pd", 0.2709, 0.25, 0.8745], ["Pd", 0.2291, 0.75, 0.3745], ["Pd", 0.7291, 0.75, 0.1255], ["Pd", 0.7709, 0.25, 0.6255]]}, "notes_on_the_results": {"doubts": ["For a field along at least one axis, the Hall coefficient's sign depends on the scattering.", "In r²SCAN its bands' parts of the mean Hall coefficient for equal paths nearly cancel, so unequal scattering could change even its sign."]}, "run_times": ["r²SCAN relaxation of the crystal, with a search for lower electronic states, in our DFT code (12 atoms): 189 s on 32 vCPUs (Intel Xeon).", "r²SCAN Fermi sheets at 295 K, with their orbits in a magnetic field, in our DFT code, in which at least one calculation stopped for want of memory: 105 s on 16 vCPUs (AMD EPYC).", "r²SCAN Fermi sheets at 295 K, with their orbits in a magnetic field, in our DFT code (12 atoms): 86 s on 16 vCPUs (Intel Xeon).", "r²SCAN Fermi sheets at 0 K, with their orbits in a magnetic field, in our DFT code, 2 runs (12 atoms): 40 to 86 s each on 16 vCPUs (AMD EPYC).", "PBEsol Fermi sheets at 295 K, with their orbits in a magnetic field, in our DFT code, in which at least one calculation stopped for want of memory: 81 s on 16 vCPUs (AMD EPYC).", "PBEsol Fermi sheets at 295 K, with their orbits in a magnetic field, in our DFT code (12 atoms): 70 s on 16 vCPUs (Intel Xeon).", "LAK Fermi sheets at 295 K, with their orbits in a magnetic field, in our DFT code, in which at least one calculation stopped for want of memory: 128 s on 16 vCPUs (Intel Xeon).", "LAK Fermi sheets at 295 K, with their orbits in a magnetic field, in our DFT code (12 atoms): 114 s on 16 vCPUs (AMD EPYC).", "HSE06 Fermi sheets at 295 K, with their orbits in a magnetic field, in our DFT code, in which at least one calculation stopped for want of memory: 153 s on 16 vCPUs (AMD EPYC).", "HSE06 Fermi sheets at 295 K, with their orbits in a magnetic field, in our DFT code (12 atoms): 69 s on 16 vCPUs (AMD EPYC).", "r²SCAN with spin–orbit coupling Fermi sheets at 295 K, with their orbits in a magnetic field, in our DFT code, in which at least one calculation stopped for want of memory: 514 s on 16 vCPUs (AMD EPYC).", "r²SCAN with spin–orbit coupling Fermi sheets at 295 K, with their orbits in a magnetic field, in our DFT code (12 atoms): 115 s on 16 vCPUs (AMD EPYC).", "r²SCAN Fermi sheets at 295 K, for the sum over their triangles, in our DFT code (12 atoms): 476 s on 16 vCPUs (AMD EPYC).", "PBEsol Fermi sheets at 295 K, for the sum over their triangles, in our DFT code (12 atoms): 54 s on 16 vCPUs (Intel Xeon).", "LAK Fermi sheets at 295 K, for the sum over their triangles, in our DFT code (12 atoms): 40 s on 16 vCPUs (AMD EPYC).", "HSE06 Fermi sheets at 295 K, for the sum over their triangles, in our DFT code (12 atoms): 140 s on 16 vCPUs (Intel Xeon).", "r²SCAN with spin–orbit coupling Fermi sheets at 295 K, for the sum over their triangles, in our DFT code, 2 runs (12 atoms): 142 to 1,472 s each on 16 vCPUs (AMD EPYC)."]}